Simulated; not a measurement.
{"formula": "EuNpO4", "space_group": "R-3m", "property": "Mössbauer parameters", "of": {"nucleus": "237Np"}, "method": {"name": "r²SCAN", "program": "dft", "known_error": "In our tests its isomer shifts missed 6 measured ones by 6 mm/s on average, of a range of 92."}, "notes": ["The parameters are for atoms at rest. They are calculated with harder PAW data than usual. Velocities are for the γ ray of 59.54 keV. They are calculated without the U, on the structure and in the magnetic order that r²SCAN+U gave. The coupling is eQVzz, for the ground level's tabulated quadrupole moment Q of +3886 mb (Stone, IAEA, INDC(NDS)-0833, 2021).", "The isomer shift is against NpAl₂, from the density at the nucleus by a straight line that is fitted to the measured shifts of 6 sites. So few sites, of which only one is in a metal, make the known error itself unsure. The one of Np(VI) was missed by 16 mm/s when it was left out of the fit. We haven't compared this nucleus's calculated couplings with measured ones.", "Spin–orbit coupling is left out, which can move the gradients at and beside Eu and Np. In our tests it moved some heavy elements' by next to nothing, and Bi's in Bi₂Se₃ by over half.", "The gradients are those of the magnetic state, whose order, uneven filling of the orbitals or slight distortion can give a site a gradient or an asymmetry that the structure's symmetry forbids.", "The remaining notes are on the crystal's structure and ground state.", "r²SCAN can make the volume of a compound of divalent Eu 5% too small. It also binds trivalent Eu too weakly, by about 0.6 eV for each Eu atom beyond its usual error, in our test against measurement.", "The ground state's moments on neptunium are the spins alone, without the orbital moments that spin–orbit coupling brings. The real moments on neptunium, and their order, may be quite different, or they may vanish.", "r²SCAN+U can choose the wrong magnetic order, or give one to a crystal that really has none."], "caution": "The crystal's structure or ground state is in some doubt; see the notes after the results.", "values": {"sites": {"Np": {"isomer_shift_mm_per_s": -32, "quadrupole_coupling_mm_per_s": null}}}, "structure": {"cell": {"a": 3.9, "c": 17.916}, "sites": [["Eu", "3a", 0, 0, 0], ["Np", "3b", 0, 0, 0.5], ["O", "6c", 0, 0, 0.1328], ["O", "6c", 0, 0, 0.3831]], "relaxed_in": "r²SCAN+U (U = 1 eV on Np)", "starting_structure": "a calculated one, made by putting other elements into a structure from the Materials Project or the Crystallography Open Database and relaxing it with the learned potential PET-OMat"}, "ground_state": {"method": "r²SCAN+U", "program": "dft", "energy_above_hull_meV_per_atom": 0, "magnetic_order": "ferromagnetic"}, "notes_on_the_results": {"notes": ["At Np the calculation gives a quadrupole coupling eQVzz of −12.15 mm/s, from Vzz = −6.21 at 61° to its shortest bond (to O) and η = 0.46, with Vzz in 10²¹ V/m².", "No quadrupole coupling is given as a value, since the f shell may be partly filled, and this calculation can't be relied on for which of its orbitals are filled.", "No hyperfine field is given, since at Np it usually comes mostly from the 5f electrons' orbital moment, which needs spin–orbit coupling.", "The remaining notes are on the crystal's structure and ground state.", "Its Eu has a moment of about 6 μB, which marks it as trivalent, or nearly so. The real trivalent ion has no moment in its ground state, since its orbital moment, which is left out here, cancels its spin. r²SCAN+U also puts its one empty majority-spin 4f level at or just above the Fermi level, which closes any real gap or makes it far too narrow.", "The gap depends on the magnetic order: on the k-points of the final runs in r²SCAN+U, an order with opposed spins at +4.3 meV per Eu or Np atom has a gap of about 0.3 eV, where the given order has none.", "An order of the f orbitals strains the crystal by up to 1.4% and shifts atoms by up to 0.02 Å, which is averaged out in the structure that is given.", "The electrons with a U may settle in several states, and this is the lowest that a search found in this cell. An order of f orbitals can distort a crystal far more here than it really does.", "r²SCAN puts europium's filled 4f states too high, which often closes a gap, and then makes its magnetic order unreliable. In that functional the crystal's electrons nearly fill whole bands, so the real one may well be a semiconductor.", "Spin–orbit coupling takes the ground state's density of states at the Fermi level from 0.21 to 0.26 per eV per atom."]}, "run_times": {"this_property": ["r²SCAN single point (6 atoms, 108 k-points, spin-polarised): 42 s on 4 vCPUs (Intel Xeon).", "r²SCAN single point (6 atoms, 1,183 k-points, spin-polarised): 43 s on 16 vCPUs (AMD EPYC).", "r²SCAN single point with electric field gradients, 2 runs (6 atoms, spin-polarised, 800 eV cutoff): 4.0 min (2,601 k-points) and 6.2 min (5,324 k-points) on 16 vCPUs (AMD EPYC).", "Together these used 2.9 vCPU-hours."]}}